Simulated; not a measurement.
{"formula": "MnAl", "space_group": "P4/mmm", "property": "dilute substitutional solute", "of": {"solute": "S"}, "method": {"name": "r²SCAN supercell, relaxed in a fixed cell and corrected for its strain", "program": "dft", "known_error": "In pure non-magnetic metals, plain r²SCAN missed 22 measured heats of solution by 0.13 eV on average and up to 0.5, 32 changes of volume by 0.6 Å³ and up to 3.8, with transition metals' the worst, and 18 bindings with a vacancy by 0.07 eV and up to 0.2, and all three heats at saturation were 0.3 to 0.7 eV too high; no compound was checked; no magnet was checked in this functional."}, "notes": ["One atom of S took the place of one of Al or Mn in an antiferromagnetic supercell of 64 atoms that repeats every 10.6 Å, and the atoms were relaxed in the fixed cell. Each of two unlike sites was calculated.", "No site between the atoms was calculated. Each relaxation kept its starting symmetry, so a lower form with less would have been missed. Zero-point motion and the entropy of vibrations are left out.", "The remaining notes are on the crystal's structure and ground state.", "r²SCAN can give a metal moments that are too large, or that the real one lacks, and can choose the wrong order.", "r²SCAN's large moments on Mn made several metals' volumes over 5% too large in our tests."], "structure": {"cell": {"a": 2.786, "c": 3.578}, "sites": [["Mn", "1a", 0, 0, 0], ["Al", "1d", 0.5, 0.5, 0.5]], "relaxed_in": "r²SCAN", "starting_structure": "a calculated one from the Materials Project"}, "values": {"replaces": "Al", "heat_of_solution_from_its_element_eV": 0.64, "chemical_potential_of_the_replaced_atom_for_that_heat_from_its_element_eV": -0.6, "heat_of_solution_at_saturation_eV": 2.83, "change_of_volume_Å3_per_solute_atom": 2.7}, "ground_state": {"method": "r²SCAN", "program": "dft", "energy_above_hull_meV_per_atom": 0, "magnetic_order": "antiferromagnetic"}, "notes_on_the_results": {"notes": ["Its heat of solution on Al is 0.64 eV, counted from orthorhombic S₈ (space group Fddd). That is for the growth of the host that favours the solute most, with a chemical potential, counted from the element at 0 K, of −0.60 eV for Al, in equilibrium with solid Mn₃Al from our own calculations. It would be 1.21 eV on Mn, in the growth that favours each. So those differences aren't site preferences. In a growth in which the host is poorest in Al, the S prefers the site of Al to that of Mn by 1.01 eV. In a growth in which the host is poorest in Mn, the S prefers the site of Al to that of Mn by 0.13 eV. At saturation the heat on Al is 2.83 eV, with chemical potentials, counted from the elements at 0 K, of −2.19 eV for S and −0.60 eV for Al, in equilibrium with solid MnS from the Materials Project. The higher that is, the less dissolves.", "Relaxing moves the nearest atoms: 8 Mn by 0.01 Å inwards on average; 4 Al by 0.07 Å outwards on average. By the cell's stress and the host's bulk modulus, each atom of S would swell the crystal by 2.7 Å³, or 19% of a mean atom's volume. The S has next to no moment."]}, "run_times": {"this_property": ["Choice of a supercell: 2 s on 16 vCPUs (Intel Xeon).", "r²SCAN single point, 3 runs (4 atoms, 3,072 k-points, spin-polarised): 11 to 13 s each on 4 vCPUs, summing to 36 s.", "r²SCAN single point, 2 runs (64 atoms, 192 k-points, spin-polarised): 87 s to 2.5 min each on 16 vCPUs (AMD EPYC).", "r²SCAN relaxation in a fixed cell, 4 runs (64 atoms, 16 k-points, spin-polarised): from 41 s (4 steps) to 51 s (5 steps) on 16 vCPUs, summing to 3.1 min.", "Together these used 1.9 vCPU-hours.", "Its runs, timed or not, include those on the perfect crystal, but not any shared ones behind its elements' energies and its competing phases."]}}